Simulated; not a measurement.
{"formula": "Sr2Au2In3", "space_group": "C2/m", "property": "orbital make-up of the electronic states", "method": {"name": "r²SCAN, with Löwdin's projections of the states", "program": "our DFT code", "known_error": "In our tests on 61 crystals, our DFT code and VASP agreed within 0.05 eV on a centre and 1 point on a share nine times in ten, but another choice of orbitals often changes a share by 10 to 60% of itself, and typically moves a centre by 0.1 eV, or by 0.3 for an early metal's d and 0.7 for a metal's p."}, "notes": ["Our DFT code projects the states on free atoms' orbitals, made orthogonal by Löwdin's method, and our own script averages over energy, so counts and shares are approximate.", "A shell's centre is the mean energy of the middle 80% of its filled states, over all its element's atoms, and its marks are the means around their 10% and 90% points. Its count includes its share of the bonds, so a formally empty shell has one too.", "Energies are from the Fermi level, and states are counted down to −12 eV, or −17 for In 5s and In 5p. A shell may have gaps between its marks, so its centre is a mean and needn't be a level. Weight in a distant band can pull a mark far out, and the centre too.", "Densities of states are of both spins, and are converged to about 5%, except beside narrow peaks and in dips. Those at the Fermi level are averaged over about 0.1 eV, so beside a steep edge they take in its tail.", "The rest of the states lies in shells that aren't named, such as most elements' outer s, or in no orbital, as between the atoms. Most metals' empty p shells aren't projected on, so their neighbours' counts and shares take in part of that weight.", "The empty d shell of Sr is projected on for the shares, and not for the counts.", "The d shell of Sr is wide enough to take in part of the neighbours' states, so its weight at the Fermi level can be too high.", "These states are calculated without spin–orbit coupling, which would split Au 5d and In 5p."], "structure": {"cell": {"a": 11.403, "b": 4.58, "c": 7.87, "beta": 115.88}, "sites": [["Sr", "4i", 0.3581, 0, 0.2163], ["Au", "4i", 0.352, 0, 0.7809], ["In", "2a", 0, 0, 0], ["In", "4i", 0.1247, 0, 0.4378]], "relaxed_in": "r²SCAN", "starting_structure": "a calculated one from the Alexandria database"}, "values": {"filled_shells": {"Au 5d": {"electrons_per_atom": 9.7, "centre_eV": -4.85, "lower_mark_eV": -5.6, "upper_mark_eV": -4.1}, "In 5s": {"electrons_per_atom": 1.4, "centre_eV": -5.42, "lower_mark_eV": -8.1, "upper_mark_eV": -1.5}, "In 5p": {"electrons_per_atom": 2.5, "centre_eV": -2.62, "lower_mark_eV": -6.4, "upper_mark_eV": -0.3}}, "states_at_the_fermi_level_per_eV_per_atom": 0.52, "mean_states_per_eV_per_atom_in_ranges_from_the_fermi_level": {"−1.5 to 0 eV": 0.44, "−0.3 to 0 eV": 0.52, "0 to 0.3 eV": 0.47, "0 to 1.5 eV": 0.46}, "shares_at_the_fermi_level_percent": {"In 5p": 46, "Sr 4d": 31, "In 5s": 6, "Au 5d": 5, "the rest": 12}, "states_at_the_fermi_level_per_eV_per_atom_of_its_element": {"Sr 4d": 0.56, "Au 5d": 0.099, "In 5s": 0.068, "In 5p": 0.56}}, "ground_state": {"method": "r²SCAN", "program": "our DFT code", "energy_above_hull_meV_per_atom": 76, "magnetic_order": "none"}, "notes_on_the_results": {"notes": ["Within 1.5 eV of the Fermi level the density of states, per eV and atom and averaged over about 0.1 eV, is highest (0.55) at −0.70 eV. Within 1.5 eV of the Fermi level it is lowest (0.28) at −1.15 eV."]}, "run_times": {"this_property": ["Our DFT code, r²SCAN single point with density of states, 2 runs (7 atoms, 9×9×9 k-mesh, 17×17×17 k-mesh for the density of states): 59 to 66 s each on 16 vCPUs (AMD EPYC).", "Of these, the runs added for the analysis of the shells (methods run: r²SCAN) used 18 vCPU-minutes.", "Of these, the runs added for the analysis of the Fermi level (methods run: r²SCAN) used 16 vCPU-minutes.", "A calculation may also rest on runs that weren't added for it."]}}